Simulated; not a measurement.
{"formula": "NiPt3", "space_group": "Pm-3m", "property": "dilute substitutional solute", "of": {"solute": "Cu"}, "method": {"name": "r²SCAN supercell, relaxed in a fixed cell and corrected for its strain", "program": "dft", "known_error": "In pure non-magnetic metals, plain r²SCAN missed 22 measured heats of solution by 0.13 eV on average and up to 0.5, 32 changes of volume by 0.6 Å³ and up to 3.8, with transition metals' the worst, and 18 bindings with a vacancy by 0.07 eV and up to 0.2, and all three heats at saturation were 0.3 to 0.7 eV too high; no compound was checked; no magnet was checked in this functional."}, "notes": ["One atom of Cu took the place of one of Ni or Pt in an antiferromagnetic supercell of 48 atoms that repeats every 9.4 Å, and the atoms were relaxed in the fixed cell. Each of two unlike sites was calculated.", "The values leave out spin–orbit coupling.", "The remaining notes are on the crystal's structure and ground state.", "r²SCAN can give a metal moments that are too large, or that the real one lacks, and can choose the wrong order."], "values": {"replaces": "Ni", "heat_of_solution_from_its_element_eV": -0.53, "chemical_potential_of_the_replaced_atom_for_that_heat_from_its_element_eV": -0.31, "heat_of_solution_at_saturation_eV": -0.06, "change_of_volume_Å3_per_solute_atom": 0.7}, "structure": {"cell": {"a": 3.851}, "sites": [["Ni", "1a", 0, 0, 0], ["Pt", "3c", 0, 0.5, 0.5]], "relaxed_in": "r²SCAN", "starting_structure": "a calculated one from the Materials Project"}, "ground_state": {"method": "r²SCAN", "program": "dft", "energy_above_hull_meV_per_atom": 13, "magnetic_order": "antiferromagnetic"}, "notes_on_the_results": {"notes": ["Its heat of solution on Ni is −0.53 eV, counted from fcc Cu (space group Fm-3m), so dissolving it gives off heat. That is for the growth of the host that favours the solute most, with a chemical potential, counted from the element at 0 K, of −0.31 eV for Ni, in equilibrium with solid NiPt₂ from Alexandria and solid Ni₂Pt₇ from Alexandria. The heat would be −0.12 eV on Pt, in the growth that favours each. At saturation the heat on Ni is −0.06 eV, with chemical potentials, counted from the elements at 0 K, of −0.47 eV for Cu and −0.31 eV for Ni, in equilibrium with solid NiPt₂ from Alexandria, solid Ni₂Pt₇ from Alexandria and solid Pt₃Cu from Alexandria. That heat depends on how stable solid NiPt₂, solid Ni₂Pt₇ and solid Pt₃Cu really are, for which only a predicted structure was used. With little or no cost even then, it may dissolve far beyond the dilute limit, or form a compound that isn't listed.", "With the Cu on Ni, relaxing moves the nearest atoms: 12 Pt by 0.01 Å outwards on average. The Cu stays on the site, and as nearest neighbours has 12 Pt at 2.72 to 2.75 Å. By the cell's stress and the host's bulk modulus, each atom of Cu would swell the crystal by 0.7 Å³, or 5% of a mean atom's volume. The Cu itself has next to no moment. The cell has a net moment of 1.46 μB.", "On Pt the Cu would change the volume by −3.5 Å³, and has 8 Pt at 2.65 to 2.70 Å and 4 Ni at 2.70 Å.", "No site between the atoms was calculated. Each cell was relaxed again after the Cu had been pushed 0.3 Å off its place, so that no symmetry could hold it. That gained no more than 0.02 eV. A lower form may still have been missed. Zero-point motion and the entropy of vibrations are left out.", "The remaining notes are on the crystal's structure and ground state.", "Another structure of this formula, one built by analogy with a form of CoPt₃, in space group R-3m, lies 10 meV per atom below the crystal."]}, "run_times": {"this_property": ["Choice of a supercell: 3 s on 16 vCPUs (AMD EPYC).", "r²SCAN single point, 3 runs (8 atoms, 1,296 k-points, spin-polarised): 2.0 to 4.1 min each on 4 vCPUs (AMD EPYC), summing to 9.6 min.", "r²SCAN single point, 7 runs (48 atoms, spin-polarised): from 80 s (3×3×3 k-mesh) to 14 min (6×6×6 k-mesh) on 16 vCPUs (AMD EPYC), summing to 37 min.", "r²SCAN relaxation in a fixed cell, 6 runs (48 atoms, 3×3×3 k-mesh, spin-polarised): from 78 s (3 steps) to 4.9 min (5 steps) on 16 vCPUs (AMD EPYC), summing to 18 min.", "Together these used 15 vCPU-hours.", "Its runs, timed or not, include those on the perfect crystal, but not any shared ones behind its elements' energies and its competing phases."]}}